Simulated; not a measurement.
{"formula": "ScMgPdAl", "space_group": "F-43m", "property": "Bader charges", "method": {"name": "r²SCAN, with Bader's analysis of the density", "program": "our DFT code", "known_error": "In our tests on over 100 crystals, our DFT code's and VASP's mean charges of an element differed by 0.01 e in the median, and by about 0.3 e at most, in perchlorates, where our DFT code's match a calculation with all the electrons."}, "notes": ["A Bader charge is not an oxidation state: in a salt it's usually smaller, and in an alloy it also counts how the atoms share the space.", "Our own script averages the atoms' charges, and gives any maximum of the density on a bond between two like atoms of a non-metal or metalloid to those atoms.", "Electrons between the atoms, as in an electride, count as an atom's unless the density has a maximum there."], "values": {"mean_charges_e": {"Sc": 1.39, "Mg": 1.48, "Pd": -2.57, "Al": -0.3}, "mean_basin_volumes_Å3": {"Sc": 11.8, "Mg": 6.2, "Pd": 30.2, "Al": 19.8}}, "structure": {"cell": {"a": 6.481}, "sites": [["Sc", "4a", 0, 0, 0], ["Mg", "4c", 0.25, 0.25, 0.25], ["Pd", "4d", 0.75, 0.75, 0.75], ["Al", "4b", 0.5, 0.5, 0.5]], "relaxed_in": "r²SCAN", "starting_structure": "a calculated one from the Open Quantum Materials Database"}, "ground_state": {"method": "r²SCAN", "program": "our DFT code", "energy_above_hull_meV_per_atom": 97, "magnetic_order": "none"}, "run_times": {"this_property": ["Our DFT code, r²SCAN single point with Bader charges (4 atoms, 15×15×15 k-mesh): 11 s on 4 vCPUs (Intel Xeon)."]}}